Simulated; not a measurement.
{"formula": "NaCoInF6", "space_group": "P-31c", "property": "orbital make-up of the electronic states", "method": {"name": "r²SCAN+U (U = 2.3 eV on Co), with Löwdin's projections of the states", "program": "our DFT code", "known_error": "In our tests on eleven compounds of Cr to Ni, VASP's U, which acts on other orbitals than our DFT code's, gave the d states 1 to 9 points more of the valence edge, in one made the lowest empty state another band's, and moved the d states' centre up by up to 0.4 eV and the anion's p down by up to 0.6 in the five where those were compared, while another choice of orbitals often changes a share by 10 to 60% of itself."}, "notes": ["Our DFT code projects the states on free atoms' orbitals, made orthogonal by Löwdin's method, and our own script averages over energy, so counts and shares are approximate.", "A shell's centre is the mean energy of the middle 80% of its filled states, over all its element's atoms, and its marks are the means around their 10% and 90% points. Its count includes its share of the bonds, so a formally empty shell has one too.", "What a shell has below the lowest energy that is counted, as in the 2s bands of N, O and F, is left out, so its count can be short.", "Energies are from the valence-band top, and states are counted down to −12 eV, or −17 for In 5s. A shell may have gaps between its marks, so its centre is a mean and needn't be a level. Weight in a distant band can pull a mark far out, and the centre too.", "The U lowers the filled states of the shell that it acts on and raises the empty ones, so these figures depend on its size.", "The shares of the highest filled and the lowest empty state are means over any states that are degenerate with them. Those within 0.3 eV can differ, since a flatter band nearby can outweigh that state.", "These states are calculated without spin–orbit coupling, which would split In 5p.", "The remaining notes are on the crystal's structure and ground state.", "In our tests on five chlorides and bromides, the gap in r²SCAN with a U was up to 1.5 eV too narrow. We have tested no fluoride, whose gap may be several eV too narrow.", "r²SCAN+U can choose the wrong magnetic order, or give one to a crystal that really has none."], "caution": "Some of these results are doubtful; see the notes after them.", "structure": {"cell": {"a": 5.474, "c": 9.407}, "sites": [["Na", "2b", 0, 0, 0], ["Co", "2c", "1/3", "2/3", 0.25], ["In", "2d", "2/3", "1/3", 0.25], ["F", "12i", 0.0051, 0.356, 0.1366]], "relaxed_in": "r²SCAN+U (U = 2.3 eV on Co)", "starting_structure": "a calculated one from the Alexandria database"}, "values": {"filled_shells": {"Co 3d": {"electrons_per_atom": 7.1, "centre_eV": -2.02, "lower_mark_eV": -5.2, "upper_mark_eV": 0.0}, "In 5s": {"electrons_per_atom": 0.4, "centre_eV": -6.1, "lower_mark_eV": -6.2, "upper_mark_eV": -5.1}, "In 5p": {"electrons_per_atom": 0.5, "centre_eV": -4.6, "lower_mark_eV": -5.2, "upper_mark_eV": -3.2}, "F 2p": {"electrons_per_atom": 5.6, "centre_eV": -3.57, "lower_mark_eV": -5.2, "upper_mark_eV": -2.3}}, "shares_within_0.3_eV_of_the_valence_band_top_percent": {"Co 3d": 88, "F 2p": 11}, "shares_within_0.3_eV_of_the_conduction_band_bottom_percent": {"In 5s": 29, "Co 3d": 12, "F 2p": 9, "In 5p": 1, "the rest": 48}, "shares_of_the_highest_filled_state_percent": {"Co 3d": 86, "F 2p": 14}, "shares_of_the_lowest_empty_state_percent": {"In 5s": 30, "F 2p": 9, "the rest": 61}, "other_spins_edge_below_the_valence_band_top_eV": 0.86, "other_spins_edge_above_the_conduction_band_bottom_eV": 0.02, "top_and_bottom_have_opposite_spins": true}, "ground_state": {"method": "r²SCAN+U", "program": "our DFT code", "energy_above_hull_meV_per_atom": 23, "magnetic_order": "ferromagnetic", "kind_of_order_is_decided_in_this_method": false}, "notes_on_the_results": {"notes": ["The rest of the states lies in shells that aren't named, such as most elements' outer s, or in no orbital, as between the atoms. At the conduction-band bottom it is so large that the named shells are a poor description. Most metals' empty p shells aren't projected on, so their neighbours' counts and shares take in part of that weight.", "The remaining notes are on the crystal's structure and ground state.", "The magnetic order is undecided, since the lowest states are too close to rank with confidence.", "The electrons with a U may settle in several states, and this is the lowest that a search found in this cell."]}, "run_times": {"this_property": ["Our DFT code, r²SCAN+U single point with density of states (18 atoms, 108 k-points, 864-point k-mesh for the density of states, spin-polarised): 19 s on 16 vCPUs (AMD EPYC)."]}}